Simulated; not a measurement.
{"material": "amorphous Al₆₅La₃₅ oxide", "nominal_atomic_percent": {"Al": 26.0, "La": 14.0, "O": 60.0}, "how_its_cells_were_made": "The learned potential PET-MAD-S 1.6 cooled 6 melts of about 100 atoms (starting temperature 3300 to 3900 K) at 73 to 86 K/ps, with its pressure corrected to DFT's, to 45% of their starting temperature, and then to 300 K in a few ps. VASP, in r²SCAN+rVV10 without spin, then relaxed each glass's atoms and volume at 0 K. Springs kept the hot anions from pairing. So fast a quench leaves more disorder than a real glass has, and the composition may really crystallise or unmix.", "cell": "Number 2 of 6. One cell's values scatter about the glass's.", "atoms_in_the_cell": {"Al": 26, "La": 14, "O": 60}, "structure": {"method": "A learned potential's quench, last relaxed in r²SCAN+rVV10 by our DFT code.", "cubic_cell_side_angstrom": 11.109, "positions_angstrom": {"Al": [[6.66, 4.07, 9.46], [7.02, 5.29, 4.91], [9.13, 7.57, 2.24], [8.27, 5.87, 0.05], [7.28, 1.31, 8.93], [10.32, 8.17, 10.15], [5.67, 3.12, 6.65], [0.32, 7.51, 4.13], [5.99, 11.0, 6.66], [0.94, 2.76, 9.95], [3.97, 9.47, 0.5], [0.22, 9.07, 7.18], [1.72, 9.81, 2.8], [1.45, 10.52, 9.45], [8.6, 1.14, 2.36], [1.72, 7.19, 1.02], [10.45, 10.23, 0.92], [10.08, 5.03, 5.07], [5.41, 1.85, 10.63], [8.89, 2.54, 10.86], [0.36, 3.47, 6.98], [8.61, 9.76, 8.02], [4.48, 5.99, 6.25], [2.88, 4.67, 0.49], [10.42, 0.98, 8.23], [4.5, 10.41, 9.06]], "La": [[5.95, 3.37, 2.1], [0.56, 1.28, 4.6], [5.05, 7.15, 2.61], [8.2, 1.74, 5.34], [10.63, 4.12, 2.08], [1.45, 6.21, 8.63], [2.55, 1.46, 1.55], [7.49, 8.43, 4.82], [7.3, 9.31, 0.38], [2.83, 4.2, 4.14], [8.67, 6.34, 7.77], [5.1, 0.0, 3.39], [3.22, 8.77, 5.83], [4.93, 6.79, 9.73]], "O": [[0.49, 10.83, 2.09], [4.72, 10.02, 7.36], [9.76, 3.48, 4.36], [9.34, 6.61, 10.0], [4.94, 8.88, 4.29], [6.57, 5.58, 8.61], [7.01, 1.37, 3.12], [6.89, 10.6, 5.22], [7.43, 11.08, 7.78], [6.39, 5.31, 3.3], [0.11, 9.97, 10.44], [1.23, 2.73, 2.95], [1.36, 8.05, 2.7], [7.48, 8.13, 2.49], [9.84, 8.08, 3.73], [5.16, 9.17, 10.11], [4.07, 4.8, 1.77], [0.84, 7.44, 10.63], [10.18, 10.47, 7.45], [3.07, 10.52, 10.17], [6.75, 2.86, 8.14], [10.56, 4.98, 6.78], [4.38, 4.25, 6.41], [5.37, 0.82, 9.21], [3.04, 10.27, 1.78], [0.74, 8.27, 5.69], [3.4, 7.78, 0.74], [8.24, 8.44, 6.99], [1.5, 3.15, 5.73], [10.66, 2.89, 10.98], [2.17, 10.51, 4.34], [8.92, 11.08, 1.11], [4.8, 1.29, 1.0], [5.34, 3.61, 10.51], [6.12, 6.51, 5.84], [8.72, 2.69, 1.55], [3.54, 6.43, 4.79], [3.63, 6.9, 7.54], [9.13, 5.93, 1.6], [0.27, 5.75, 4.11], [1.69, 9.72, 7.89], [9.8, 8.54, 0.9], [6.95, 3.69, 5.56], [3.03, 5.59, 10.12], [8.61, 5.99, 5.2], [2.31, 3.07, 11.0], [10.46, 2.0, 6.82], [0.85, 1.11, 9.15], [9.08, 1.55, 9.2], [4.06, 2.31, 3.33], [5.5, 1.47, 6.17], [6.73, 6.74, 0.18], [10.75, 7.85, 8.29], [8.13, 4.2, 10.46], [5.39, 9.53, 1.58], [9.55, 0.78, 3.8], [0.95, 3.83, 8.59], [7.19, 1.7, 10.67], [1.53, 5.47, 1.37], [8.77, 9.22, 9.63]]}}, "density": {"method": "The volume that VASP's r²SCAN+rVV10 gave after the learned potential's quench.", "known_error": "It was 4% from the measured density (root mean square) in 45 oxide glasses and dense films.", "g_per_cm3": 4.37}, "thermal_conductivity": {"method": "Calculated by the harmonic theory of Allen and Feldman, in r²SCAN+rVV10 without spin, by our plane-wave PAW DFT code. That relaxed the cell's atoms again at its volume, to 0.003 eV/Å, and found its force constants by perturbation theory, at 500 eV and Γ. They were interpolated to 4×4×4 wavevectors, with the long-ranged forces of the Born charges. A mode's diffusivity sums its couplings to the others by the heat flux, and we gave that sum's delta function a Gaussian's standard deviation of 1.2 meV, which is four spacings of the lower half of the modes. The modes have Bose–Einstein statistics, and the structure is frozen at every temperature. Anharmonicity, the long free paths of sound waves, any electrons' heat and a film's interfaces are left out.", "known_error": "It usually reads low, and it failed its check on films. For about 55 bulk oxide glasses at room temperature, it gave a median 0.8 of the measured value, and 0.65 to 1.1 for eight in ten. About a quarter of those were measured as diffusivities, which we multiplied by our own heat capacities. For 19 oxide and nitride films the median was 0.8 too, but that range was 0.5 to 1.6, and it predicted the changes between one laboratory's films no better than assuming none. In–Zn and In–Ga–Zn oxides read 0.45 to 0.75, and no oxide of Hf or Zr could be checked. Other temperatures are nearly unchecked, and the cold values can be much lower still, as Si₃N₄'s was at 100 K.", "at_300_k_w_per_m_k": 0.851, "along_x_y_and_z_at_300_k_w_per_m_k": [0.82, 0.872, 0.86], "by_temperature_w_per_m_k": {"100 K": 0.394, "150 K": 0.569, "200 K": 0.696, "250 K": 0.786, "300 K": 0.851, "400 K": 0.933, "500 K": 0.979, "600 K": 1.01}}, "dielectric_response": {"method": "Perturbation theory in r²SCAN+rVV10 by our DFT code, on a shifted 2×2×2 mesh, with the ions' part from the harmonic modes at Γ. One soft mode can dominate that part in a cell.", "known_error": "These weren't themselves checked against measurements. In 356 oxide cells both constants were a median 2% above those of a method in VASP, whose static constant erred by about 25% against measured oxides. That one was 1.6 to 1.8 times too high for five of nine films with much La or Zr, and only 0.4 to 0.6 of the four highest measured constants, those of Nb₂O₅, SrTa₂O₆, LaLuO₃ and a bismuth borate.", "electronic_dielectric_constant": 3.26, "static_dielectric_constant": 13.1, "mean_born_charges_e": {"Al": 2.67, "La": 3.92, "O": -2.07}}, "run_times": ["r²SCAN+rVV10 relaxation, perturbation theory with a field and Allen–Feldman sums in our DFT code (100 atoms): 440 s on 16 vCPUs (AMD EPYC)."]}